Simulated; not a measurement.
{"material": "amorphous Si₇₈Zr₂₂ oxynitride with 18% N", "family": "silicate glasses and oxynitrides", "design": {"base": "Si", "second": "Zr", "second_percent": 22, "third": null, "third_percent": 0, "fourth": null, "fourth_percent": 0, "nitrogen": 18}, "nominal_atomic_percent": {"N": 11.65, "O": 53.07, "Si": 27.51, "Zr": 7.76}, "method": "One cell of this glass, which learned potentials quenched from the melt and DFT then relaxed. One cell's values scatter about the glass's. Springs kept the hot anions from pairing. So fast a quench leaves more disorder than a real glass has, and the composition may really crystallise or unmix. VASP then calculated the cells in r²SCAN+rVV10 at one k-point, without spin. A cell counts as relaxed if no force is over 0.15 eV/Å. A learned potential proposes how the ions follow a strain or a field, and directions in which it slides are pinned. That can leave one cell's modulus a fifth too high. The moduli are Voigt's averages, an upper bound. Neighbours are counted within 1.32 times the cation's usual distance to its three nearest anions, and their means are over the cations. The mean bond length averages each kind of bond's median. The formation energy is from the elements' crystals and molecules, whose runs had their own cutoff and k-meshes, with no correction. The electrons' responses are plain r²SCAN's. The spectrum is of independent electrons on a finer mesh, with the empty bands raised by HSE06's shift. Tauc's line is fitted where α is 30,000 to 200,000 per cm, and no gap is given where it ends well below the cells' lowest transitions. The index is at 633 nm, from ε∞ in a finite field, with that spectrum's dispersion.", "check_against_measurements": {"summary": "Against measurements on dense films and bulk glasses of oxides and oxynitrides, this method's mean error, and its root-mean-square error in a change, were: density 1% low and 5% (45 cases); Young's modulus 18% low and 21% (29 cases); index 1% high and 3% (34 cases); dielectric constant κ 3% low and 37% (76 cases); Tauc gap 13% low and 23% (31 cases, and 1 with no value). Over amorphous materials of all sorts, they were 1% high and 2% for 50 bond lengths, and 1% high and 13% for 53 coordination numbers. No formation energy or thermal conductivity was compared.", "properties": {"density": {"bar": "met", "least_change_taken_as_resolved": "12%"}, "Young's modulus": {"bar": "missed, with an error in a change of 21% (23% among films), against a bar of 11% and 64% for predicting no change", "least_change_taken_as_resolved": "26%"}, "refractive index": {"bar": "missed, with an error in a change of 4.1% among films, against a bar of 3.5% and 19% for predicting no change", "least_change_taken_as_resolved": "7%"}, "dielectric constant κ": {"bar": "missed, with an error in a change of 37% (45% among films), against a bar of 15% and 90% for predicting no change", "least_change_taken_as_resolved": "57%"}, "Tauc gap": {"bar": "missed, with an error in a change of 23%, against a bar of 9% and 39% for predicting no change", "least_change_taken_as_resolved": "26%"}, "mean bond length": {"bar": "missed, with an error in a change of 2.7% among films, against a bar of 2% and 22% for predicting no change", "least_change_taken_as_resolved": "4%"}, "mean coordination number": {"bar": "missed, with an error in a change of 13% (15% among films), against a bar of 10% and 69% for predicting no change", "least_change_taken_as_resolved": "17%"}}}, "atoms_in_the_cell": {"N": 12, "O": 54, "Si": 28, "Zr": 8}, "density_g_per_cm3": 3.158, "youngs_modulus_gpa": 105.494, "mean_coordination": 4.389, "mean_bond_length_angstrom": 1.796, "formation_energy_ev_per_atom": -2.695, "bulk_modulus_gpa": 69.81, "shear_modulus_gpa": 42.261, "failures": [], "structure_from_the_learned_potential": {"cubic_cell_side_angstrom": 11.049, "positions_angstrom": {"N": [[7.931, 2.769, 3.586], [6.571, 1.597, 7.364], [7.789, 5.945, 10.679], [8.513, 1.323, 9.156], [10.698, 3.034, 2.868], [1.379, 7.109, 6.17], [9.567, 0.537, 2.606], [8.083, 2.121, 0.834], [8.529, 10.888, 5.608], [10.422, 0.152, 7.547], [2.74, 4.169, 1.839], [9.04, 2.742, 6.807]], "O": [[10.615, 6.675, 2.939], [10.829, 5.135, 0.439], [7.775, 3.726, 9.179], [2.332, 9.387, 4.044], [3.842, 1.687, 1.648], [1.903, 5.67, 4.045], [9.889, 0.037, 10.549], [3.762, 7.91, 10.399], [7.108, 6.893, 2.337], [5.082, 10.407, 1.148], [8.375, 8.613, 3.978], [8.0, 8.341, 6.527], [10.269, 2.807, 10.722], [6.05, 9.224, 3.19], [1.685, 1.141, 8.364], [8.423, 9.629, 8.741], [6.532, 8.179, 0.236], [9.367, 4.666, 4.766], [3.358, 0.446, 10.345], [3.027, 5.245, 10.174], [10.263, 5.609, 6.892], [4.303, 6.044, 3.168], [2.45, 10.416, 1.482], [10.313, 8.27, 5.609], [10.931, 8.797, 10.834], [9.108, 7.858, 1.074], [3.437, 2.873, 9.085], [10.672, 1.474, 5.09], [4.814, 3.61, 0.098], [2.01, 6.915, 1.923], [7.737, 10.175, 1.239], [4.037, 6.017, 5.809], [1.154, 0.639, 3.277], [0.32, 9.207, 2.506], [1.35, 7.124, 9.94], [1.489, 1.701, 0.59], [4.426, 10.806, 5.143], [6.756, 0.622, 2.974], [5.467, 3.499, 2.511], [3.232, 6.827, 8.109], [6.48, 7.773, 8.579], [1.283, 9.634, 8.703], [5.591, 2.214, 4.808], [3.619, 8.543, 6.162], [4.176, 0.542, 7.953], [10.565, 7.799, 8.251], [6.194, 10.082, 7.182], [6.05, 10.792, 9.6], [1.885, 10.577, 6.289], [5.213, 4.87, 8.832], [6.113, 7.24, 4.743], [8.744, 4.769, 2.111], [7.784, 5.147, 6.988], [6.12, 4.722, 4.65]], "Si": [[2.789, 5.638, 2.696], [3.166, 1.3, 8.954], [4.192, 3.274, 1.569], [10.876, 7.122, 6.793], [1.06, 10.882, 7.653], [8.11, 1.497, 2.42], [4.159, 4.138, 9.781], [9.159, 1.598, 10.695], [6.292, 3.314, 3.883], [1.583, 10.209, 2.816], [10.77, 1.406, 3.467], [0.492, 8.409, 9.391], [7.867, 2.468, 8.089], [9.239, 3.883, 3.367], [3.02, 7.067, 6.541], [3.144, 9.911, 5.471], [9.33, 10.95, 8.87], [5.783, 0.349, 8.155], [7.636, 7.149, 0.802], [9.602, 1.096, 6.237], [7.247, 8.942, 7.804], [2.813, 0.796, 0.793], [8.869, 9.174, 5.434], [6.95, 7.925, 3.56], [2.925, 6.773, 9.666], [5.108, 5.978, 4.596], [6.363, 10.348, 2.084], [9.135, 4.494, 6.365]], "Zr": [[8.726, 4.233, 0.227], [0.095, 6.989, 1.073], [0.95, 7.408, 4.055], [0.788, 3.446, 1.175], [6.315, 0.526, 5.372], [6.974, 5.694, 8.732], [9.667, 9.882, 1.27], [5.171, 9.29, 10.574]]}}, "structure_relaxed_by_dft": {"cubic_cell_side_angstrom": 11.025, "positions_angstrom": {"N": [[7.935, 2.777, 3.573], [6.536, 1.604, 7.338], [7.775, 5.942, 10.664], [8.497, 1.337, 9.118], [10.694, 3.033, 2.849], [1.382, 7.097, 6.185], [9.541, 0.539, 2.606], [8.086, 2.142, 0.819], [8.502, 10.866, 5.586], [10.384, 0.131, 7.514], [2.763, 4.149, 1.858], [8.999, 2.741, 6.777]], "O": [[10.576, 6.656, 2.958], [10.826, 5.131, 0.453], [7.767, 3.747, 9.143], [2.33, 9.344, 4.028], [3.872, 1.657, 1.664], [1.894, 5.645, 4.05], [9.874, 0.046, 10.518], [3.744, 7.829, 10.461], [7.079, 6.862, 2.366], [5.055, 10.379, 1.103], [8.354, 8.592, 3.986], [7.991, 8.314, 6.541], [10.274, 2.798, 10.686], [6.047, 9.23, 3.174], [1.659, 1.128, 8.345], [8.385, 9.615, 8.743], [6.509, 8.164, 0.288], [9.365, 4.671, 4.756], [3.361, 0.437, 10.304], [2.987, 5.185, 10.144], [10.251, 5.585, 6.894], [4.3, 6.064, 3.184], [2.459, 10.366, 1.471], [10.295, 8.254, 5.608], [10.898, 8.781, 10.816], [9.08, 7.849, 1.105], [3.454, 2.844, 9.023], [10.654, 1.476, 5.078], [4.804, 3.562, 0.085], [2.001, 6.896, 1.926], [7.714, 10.186, 1.198], [4.037, 6.0, 5.826], [1.155, 0.621, 3.265], [0.313, 9.173, 2.494], [1.326, 7.089, 9.924], [1.52, 1.688, 0.598], [4.4, 10.785, 5.094], [6.729, 0.642, 2.939], [5.487, 3.507, 2.499], [3.241, 6.846, 8.127], [6.419, 7.799, 8.601], [1.284, 9.589, 8.671], [5.589, 2.227, 4.797], [3.622, 8.529, 6.164], [4.142, 0.505, 7.899], [10.507, 7.774, 8.25], [6.18, 10.068, 7.137], [6.018, 10.759, 9.561], [1.867, 10.546, 6.259], [5.2, 4.877, 8.826], [6.087, 7.265, 4.767], [8.734, 4.787, 2.102], [7.767, 5.173, 6.958], [6.135, 4.738, 4.643]], "Si": [[2.796, 5.624, 2.703], [3.149, 1.277, 8.909], [4.206, 3.252, 1.573], [10.852, 7.1, 6.793], [1.039, 10.845, 7.625], [8.098, 1.51, 2.395], [4.147, 4.106, 9.75], [9.146, 1.605, 10.654], [6.306, 3.329, 3.876], [1.58, 10.168, 2.799], [10.752, 1.405, 3.455], [0.478, 8.38, 9.375], [7.823, 2.476, 8.06], [9.246, 3.894, 3.353], [3.024, 7.053, 6.555], [3.129, 9.881, 5.451], [9.302, 10.934, 8.843], [5.753, 0.354, 8.119], [7.615, 7.128, 0.833], [9.57, 1.099, 6.209], [7.214, 8.937, 7.798], [2.848, 0.772, 0.791], [8.853, 9.155, 5.44], [6.925, 7.92, 3.567], [2.903, 6.728, 9.675], [5.106, 5.982, 4.611], [6.335, 10.343, 2.042], [9.116, 4.485, 6.35]], "Zr": [[8.747, 4.244, 0.227], [0.086, 6.991, 1.087], [0.944, 7.384, 4.064], [0.811, 3.433, 1.156], [6.283, 0.516, 5.311], [6.96, 5.699, 8.714], [9.637, 9.873, 1.261], [5.154, 9.225, 10.518]]}}, "run_times": ["melt and quench on the learned potential PET-MAD-S 1.6 (with VASP's single points, to correct its pressure), 6 runs (102 to 105 atoms): 5,283 to 7,273 s each on 4 vCPUs (AMD EPYC).", "r²SCAN+rVV10 relaxation in VASP, 6 runs (102 to 105 atoms): 260 to 971 s each on 16 vCPUs (AMD EPYC, Intel Xeon).", "r²SCAN response to a field in VASP, 4 runs (102 atoms): 1,572 to 2,580 s each on 16 vCPUs (AMD EPYC).", "r²SCAN+rVV10 force constants in VASP, 4 runs (102 atoms): 551 to 686 s each on 16 vCPUs (AMD EPYC, Intel Xeon).", "r²SCAN+rVV10 elastic constants in VASP, 6 runs (102 to 105 atoms): 635 to 1,206 s each on 16 vCPUs (AMD EPYC, Intel Xeon).", "HSE06 levels in VASP, 4 runs (102 atoms): 174 to 225 s each on 16 vCPUs (AMD EPYC, Intel Xeon).", "r²SCAN optical spectrum in VASP, 4 runs (102 atoms): 395 to 782 s each on 16 vCPUs (AMD EPYC, Intel Xeon).", "r²SCAN response to a field in VASP (again, by damped steps, as the Born charges had missed their sum rule) (102 atoms): 1,278 s on 16 vCPUs (Intel Xeon)."]}